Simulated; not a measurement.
{"formula": "Cu2Fe3V(PO4)6", "space_group": "P1", "property": "relaxed structure and formation energy", "method": {"name": "r²SCAN+U (U = 3 eV on Cu, 2.5 eV on Fe and 1 eV on V)", "program": "dft", "known_error": "On oxides, oxysalts and halides of mono- and divalent Cu in our tests, each left out of the fit of its elements' energies, it missed measured formation enthalpies by 0.02 eV per atom on average. Its competing phases and elements may have used any of our builds. Put on one zero, their energies agreed within 0.13 meV per atom in nine of ten, but about one magnetic run in fifty ended in another state."}, "notes": ["A learned potential took the relaxation's first steps, and DFT finished it. No distortion of lower symmetry was looked for, except any that an order of spins or orbitals brings, so the crystal may be unstable against one.", "The hull is built from a list of measured and predicted phases of these elements, in the same method. Most of those were relaxed by a learned potential and then loosely by DFT, which in a few left the potential's cell as it was.", "The energies of the metals with a U, and of O₂, F₂ and Cl₂, each have a shift that is fitted to measured formation enthalpies.", "A label such as Cu1 counts that element's sites, in the structure's order.", "The formation energy is relative to Cu's fitted energy, Fe's fitted energy, V's fitted energy, black P (measured enthalpies usually start from red P or else from white P, which lies higher) and O₂'s fitted energy.", "In our tests on ten oxides and oxychlorides of divalent Cu, the gap in r²SCAN with a U missed measured ones by 0.4 eV on average, and was from 1.0 too narrow to 0.4 too wide.", "r²SCAN+U can choose the wrong magnetic order, or give one to a crystal that really has none.", "Where Cu is beyond divalent, the gap and the moments can be false: r²SCAN with a U gave both to LaCuO₃, whose films are paramagnetic metals (Wang et al., arXiv:2504.07369, 2025).", "With a U, an order of the d orbitals can distort a crystal far more than it really does."], "caution": "Some of these results are doubtful; see the notes after them.", "structure": {"cell": {"a": 8.278, "b": 8.293, "c": 8.543, "alpha": 118.22, "beta": 92.13, "gamma": 118.2}, "sites": [["Cu", "1a", 0, 0, 0], ["Cu", "1a", 0.496, 0, 0.4964], ["Fe", "1a", 0.3628, 0.2893, 0.6448], ["Fe", "1a", 0.6394, 0.7075, 0.3463], ["Fe", "1a", 0.8578, 0.2897, 0.1463], ["V", "1a", 0.1408, 0.7032, 0.844], ["P", "1a", 0.0553, 0.785, 0.5305], ["P", "1a", 0.2482, 0.48, 0.0332], ["P", "1a", 0.4513, 0.1996, 0.2414], ["P", "1a", 0.5476, 0.7909, 0.7449], ["P", "1a", 0.7582, 0.5222, 0.964], ["P", "1a", 0.9456, 0.206, 0.463], ["O", "1a", 0.0225, 0.5674, 0.3863], ["O", "1a", 0.0819, 0.823, 0.7303], ["O", "1a", 0.0859, 0.2991, 0.0494], ["O", "1a", 0.1046, 0.1876, 0.524], ["O", "1a", 0.1711, 0.5887, 0.9674], ["O", "1a", 0.2495, 0.0151, 0.0767], ["O", "1a", 0.2535, 0.9669, 0.5505], ["O", "1a", 0.3211, 0.3734, 0.8858], ["O", "1a", 0.3753, 0.7962, 0.8169], ["O", "1a", 0.401, 0.6738, 0.2255], ["O", "1a", 0.4425, 0.1665, 0.405], ["O", "1a", 0.4815, 0.4172, 0.2971], ["O", "1a", 0.5073, 0.5672, 0.672], ["O", "1a", 0.5437, 0.8323, 0.5887], ["O", "1a", 0.6003, 0.3356, 0.7718], ["O", "1a", 0.6064, 0.172, 0.1698], ["O", "1a", 0.7021, 0.6551, 0.1164], ["O", "1a", 0.7416, 0.9652, 0.9094], ["O", "1a", 0.7456, 0.0422, 0.455], ["O", "1a", 0.8421, 0.4258, 0.0243], ["O", "1a", 0.8868, 0.8034, 0.493], ["O", "1a", 0.9186, 0.6946, 0.9288], ["O", "1a", 0.9375, 0.1757, 0.2729], ["O", "1a", 0.9956, 0.4414, 0.6234]], "relaxed_in": "r²SCAN+U (U = 3 eV on Cu, 2.5 eV on Fe and 1 eV on V)", "before_relaxation": {"source": "a calculated one from the Materials Project", "space_group": "R3", "cell": {"a": 8.604, "c": 20.903}, "sites": [["Cu", "3a", 0, 0, 0], ["Cu", "3a", 0, 0, 0.4988], ["Fe", "3a", 0, 0, 0.1421], ["Fe", "3a", 0, 0, 0.3537], ["Fe", "3a", 0, 0, 0.6413], ["V", "3a", 0, 0, 0.8542], ["P", "9b", 0.0005, 0.7064, 0.2465], ["P", "9b", 0.0406, 0.3731, 0.414], ["O", "9b", 0.0025, 0.1831, 0.8077], ["O", "9b", 0.0171, 0.8385, 0.9162], ["O", "9b", 0.0275, 0.1884, 0.4235], ["O", "9b", 0.1378, 0.6685, 0.8529], ["O", "9b", 0.138, 0.6739, 0.9748], ["O", "9b", 0.1404, 0.4701, 0.3543], ["O", "9b", 0.1664, 0.6811, 0.2414], ["O", "9b", 0.1683, 0.4796, 0.7434]]}}, "values": {"formation_energy_eV_per_atom": -2.105, "energy_above_hull_meV_per_atom": 49, "band_gap_eV": 1.38, "gap_is_direct": false, "least_direct_gap_eV": 1.46, "density_g_per_cm3": 3.54, "volume_Å3_per_atom": 11.92, "magnetic_order": "ferrimagnetic", "kind_of_order_is_decided_in_this_method": true, "net_moment_μB_per_formula_unit": 5.0, "dimensions_of_bonding": 3, "is_polar": true, "nearest_neighbours_Å": {"P–O": 1.5, "V–O": 1.79, "Fe–O": 1.9, "Cu–O": 2.0}, "neighbours": {"Cu1": "6 O at 2.03 to 2.40 Å", "Cu2": "6 O at 2.00 to 2.33 Å", "Fe1 and Fe3": "6 O at 1.90 to 2.13 Å [FeO₆ octahedron, uneven bonds, angles 74 to 104°]", "Fe2": "6 O at 1.93 to 2.20 Å [FeO₆ octahedron, uneven bonds, angles 71 to 104°]", "V": "6 O at 1.79 to 2.06 Å [VO₆ octahedron, uneven bonds, angles 73 to 100°]", "P1, P2, P3, P4, P5 and P6": "4 O at 1.50 to 1.59 Å", "O1, O4, O8, O12, O13, O16, O17, O20 and O21": "1 P at 1.50 to 1.52 Å and 1 Fe at 1.90 to 1.95 Å (P–O–Fe 145 to 157°)", "O2": "1 P at 1.57 Å, 1 V at 1.87 Å (P–O–V 136°) and 1 Cu at 2.40 Å", "O3, O7, O11, O14, O18 and O19": "1 P at 1.53 to 1.55 Å, 1 Cu at 2.00 to 2.08 Å and 1 Fe at 2.06 to 2.20 Å", "O5, O9 and O24": "1 P at 1.59 Å and 1 V at 1.79 to 1.80 Å (P–O–V 154 to 160°)", "O6 and O22": "1 P at 1.58 to 1.59 Å, 1 V at 1.98 to 2.06 Å and 1 Cu at 2.03 to 2.07 Å", "O10, O15 and O23": "1 P at 1.51 to 1.52 Å, 1 Fe at 1.98 to 2.02 Å (P–O–Fe 126 to 133°) and 1 Cu at 2.29 to 2.33 Å"}, "shortest_distances_of_other_pairs_Å": {"Cu–Fe": 2.88, "Cu–V": 2.99}, "lowest_mixture_of_other_formulas": [{"formula": "Cu3Fe4(PO4)6", "space_group": "P-1", "share_of_atoms": 0.514, "formation_energy_eV_per_atom": -2.05, "structure_is_from": "OQMD"}, {"formula": "CuFe2(P2O7)2", "space_group": "P2_1/c", "share_of_atoms": 0.292, "formation_energy_eV_per_atom": -2.174, "structure_is_from": "the Materials Project"}, {"formula": "VO(PO4)", "space_group": "P4/n", "share_of_atoms": 0.194, "formation_energy_eV_per_atom": -2.397, "structure_is_from": "the Materials Project"}], "energy_above_that_mixture_meV_per_atom": 49}, "notes_on_the_results": {"notes": ["The crystal's relaxation began in space group R3 with 36 atoms in the primitive cell, and didn't keep that symmetry.", "Through its 6 O, Cu1 shares faces with 1 Fe and 1 V, and corners with 6 P. Through its 6 O, Cu2 shares faces with 2 Fe, and corners with 6 P. Through its 6 O, each Fe shares a face with 1 Cu, and corners with 6 P. Through its 6 O, V shares a face with 1 Cu, and corners with 6 P. Through its 4 O, each P shares corners with 2 Cu, 3 Fe and 1 V.", "No other structure of this formula was found to lie lower.", "Occupations of the d shells' natural orbitals, out of 1 for each spin, with U = 3 eV on Cu and 2.5 eV on Fe and 1 eV on V: Cu1, majority 1.00 × 3, 0.99 × 2 and minority 1.00 × 3, 0.99, 0.26; Cu2, majority 1.00 × 2, 0.99 × 3 and minority 1.00 × 3, 0.99, 0.24; Fe3, majority 1.00, 0.99 × 4 and minority 0.22, 0.21, 0.11, 0.10, 0.08; Fe2, majority 1.00, 0.99 × 4 and minority 0.22, 0.20, 0.11, 0.10, 0.07. Other sites are left out.", "The electrons with a U may settle in several states, and this is the lowest that a search found in this cell. The orbitals with a U have less symmetry than the starting structure, and the atoms were free to follow.", "The band gap runs from the top of the valence bands at the zone-boundary point k = (0.5, 0, −0.5) in the majority spin to the bottom of the conduction bands at the zone-boundary point k = (0.5, −0.5, 0) in the other. The least direct gap within one spin lies at the zone-boundary point k = (0.5, 0, −0.5). Here k is in the reciprocal axes of the conventional cell."]}, "run_times": {"relaxation_and_ground_state": ["The learned potential PET-OMat, first guess at the structure, which DFT may not use (36 atoms): 11 s on 4 vCPUs (AMD EPYC).", "r²SCAN+U single point (36 atoms, 3×3×3 k-mesh, spin-polarised): 55 s on 16 vCPUs (AMD EPYC).", "r²SCAN+U search for the lowest filling of the orbitals, 3 runs (36 atoms, spin-polarised, light settings): from 73 s (8 k-points) to 20 min (9 k-points) on 4 vCPUs (AMD EPYC), summing to 25 min.", "r²SCAN+U single point, 83 runs: from 20 s (36 atoms, 3×3×3 k-mesh, light settings) to 4.0 min (72 atoms, 60 k-points, spin-polarised) on 16 vCPUs (AMD EPYC), summing to 62 min.", "r²SCAN+U relaxation, 2 runs (36 atoms, spin-polarised): 2.0 min (50 k-points, 9 steps) and 2.4 min (3×3×3 k-mesh, 13 steps) on 16 vCPUs (AMD EPYC).", "r²SCAN+U single point with band energies, 3 runs (36 atoms, 120 k-points, spin-polarised): from 2.3 min (bands at 46 k-points) to 3.1 min (bands at 120 k-points) on 16 vCPUs (AMD EPYC), summing to 7.6 min.", "Together these used 22 vCPU-hours."]}}